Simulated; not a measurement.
{"formula": "YScSe3", "space_group": "Pnma", "property": "phonon spectrum", "method": {"name": "harmonic phonons by finite displacements in r²SCAN", "program": "The DFT code for the forces and phonopy 4.13 for the interpolation, with our own scripts for the force constants and sums", "known_error": "In our tests of r²SCAN on insulators without moments, the highest optical frequency at Γ, without any longitudinal shift, was typically 1.3% from the measured one (91 crystals) and the entropy at 298 K 1.2% (62), with nine in ten within about 6 and 4%, but one soft polar mode was 30% too low."}, "notes": ["The force constants are from frozen waves at 8 distinct wavevectors, on a superlattice that is at least 13 Å across.", "The LO–TO splitting is from Born charges and ε∞ found by perturbation theory with r²SCAN.", "The optical frequencies at Γ are without the shift of the longitudinal modes.", "The sums over the modes are given whether or not the crystal survives to each temperature, and leave out anharmonicity and thermal expansion.", "An instability between the calculated wavevectors could be missed, as could a weak one to a uniform strain.", "The Debye temperature is that of a Debye spectrum with the same mean frequency, and can lie far from the usual one, which rests on the sound waves.", "The dispersion's lines are in the reciprocal axes of the conventional cell, and run from Γ up to the wave that doubles the primitive cell. A point with * is interpolated, which is least sure for the lowest branches, and can make a real mode imaginary. At ζ = 0 the longitudinal modes have their shift for that direction.", "Wavevectors q are in the reciprocal axes of the conventional cell.", "The remaining notes are on the crystal's structure and ground state.", "The gap in r²SCAN is typically 20 to 30% too narrow, by our tests."], "values": {"has_imaginary_modes": false, "highest_frequency_cm-1": 301, "optical_frequencies_at_gamma_cm-1": [14, 56, 69, 77, 79, 81, 81, 83, 89, 94, 99, 103, 104, 105, 109, 110, 111, 112, 112, 112, 120, 122, 125, 127, 129, 129, 146, 146, 148, 154, 156, 160, 160, 162, 170, 170, 172, 175, 180, 185, 186, 195, 203, 204, 206, 210, 213, 213, 217, 218, 219, 233, 250, 254, 259, 270, 279], "highest_longitudinal_frequency_at_gamma_cm-1": 301, "frequencies_at_zone_boundary_cm-1": {"q = (0, 1/2, 0)": [30, 30, 42, 42, 51, 51, 70, 70, 83, 83, 85, 85, 102, 102, 102, 102, 106, 106, 111, 111, 116, 116, 124, 124, 126, 126, 137, 137, 139, 139, 139, 139, 157, 157, 160, 160, 164, 164, 172, 172, 178, 178, 187, 187, 189, 189, 204, 204, 216, 216, 218, 218, 231, 231, 248, 248, 270, 270, 275, 275], "q = (1/2, 0, 1/2)": [31, 31, 64, 64, 67, 67, 72, 72, 74, 74, 83, 83, 92, 92, 99, 99, 99, 99, 100, 100, 113, 113, 118, 118, 123, 123, 135, 135, 148, 148, 149, 149, 156, 156, 159, 159, 161, 161, 164, 164, 183, 183, 191, 191, 204, 204, 204, 204, 215, 215, 218, 218, 218, 218, 249, 249, 264, 264, 273, 273], "q = (1/2, 0, 0)": [31, 31, 59, 59, 64, 64, 74, 74, 78, 78, 85, 85, 92, 92, 101, 101, 107, 107, 112, 112, 114, 114, 126, 126, 128, 128, 135, 135, 140, 140, 150, 150, 159, 159, 160, 160, 163, 163, 169, 169, 181, 181, 183, 183, 186, 186, 197, 197, 207, 207, 224, 224, 237, 237, 247, 247, 262, 262, 292, 292], "q = (0, 0, 1/2)": [33, 33, 56, 56, 60, 60, 62, 62, 85, 85, 89, 89, 90, 90, 101, 101, 107, 107, 111, 111, 111, 111, 130, 130, 132, 132, 135, 135, 144, 144, 151, 151, 153, 153, 161, 161, 161, 161, 166, 166, 173, 173, 183, 183, 191, 191, 197, 197, 205, 205, 227, 227, 235, 235, 253, 253, 265, 265, 282, 282], "q = (1/2, 1/2, 0)": [38, 38, 38, 38, 74, 74, 74, 74, 82, 82, 82, 82, 98, 98, 98, 98, 115, 115, 115, 115, 126, 126, 126, 126, 130, 130, 130, 130, 150, 150, 150, 150, 155, 155, 155, 155, 164, 164, 164, 164, 176, 176, 176, 176, 190, 190, 190, 190, 222, 222, 222, 222, 235, 235, 235, 235, 282, 282, 282, 282], "q = (0, 1/2, 1/2)": [46, 46, 50, 50, 66, 66, 70, 70, 74, 74, 83, 83, 100, 100, 101, 101, 108, 108, 114, 114, 121, 121, 125, 125, 128, 128, 142, 142, 143, 143, 151, 151, 153, 153, 154, 154, 162, 162, 163, 163, 169, 169, 184, 184, 193, 193, 194, 194, 222, 222, 224, 224, 231, 231, 248, 248, 271, 271, 278, 278], "q = (1/2, 1/2, 1/2)": [54, 54, 54, 54, 68, 68, 68, 68, 79, 79, 79, 79, 94, 94, 94, 94, 103, 103, 103, 103, 123, 123, 123, 123, 129, 129, 129, 129, 148, 148, 148, 148, 156, 156, 156, 156, 163, 163, 163, 163, 185, 185, 185, 185, 195, 195, 195, 195, 217, 217, 217, 217, 242, 242, 242, 242, 270, 270, 270, 270]}, "dispersion_cm-1": {"(ζ, 0, 0)": {"ζ = 0": [0, 0, 0, 14, 55, 69, 77, 79, 81, 81, 83, 89, 94, 99, 103, 104, 105, 110, 111, 111, 112, 113, 114, 122, 122, 125, 127, 129, 129, 146, 146, 148, 154, 156, 159, 160, 162, 170, 170, 172, 180, 185, 186, 193, 195, 203, 204, 206, 210, 213, 213, 217, 218, 233, 250, 254, 259, 269, 279, 301], "ζ = 1/4*": [23, 30, 32, 46, 59, 73, 74, 76, 77, 83, 86, 90, 94, 96, 97, 100, 101, 106, 107, 110, 114, 115, 117, 119, 124, 128, 136, 137, 139, 143, 149, 153, 153, 155, 157, 162, 162, 163, 168, 172, 180, 184, 185, 191, 194, 195, 198, 200, 207, 207, 219, 223, 227, 238, 248, 254, 261, 263, 284, 298], "ζ = 1/2": [31, 31, 59, 59, 64, 64, 74, 74, 78, 78, 85, 85, 92, 92, 101, 101, 107, 107, 112, 112, 114, 114, 126, 126, 128, 128, 135, 135, 140, 140, 150, 150, 159, 159, 160, 160, 163, 163, 169, 169, 181, 181, 183, 183, 186, 186, 197, 197, 207, 207, 224, 224, 237, 237, 247, 247, 262, 262, 292, 292]}, "(0, ζ, 0)": {"ζ = 0": [0, 0, 0, 14, 55, 69, 77, 81, 81, 83, 83, 89, 97, 99, 103, 104, 105, 109, 110, 111, 112, 112, 112, 120, 122, 127, 127, 129, 129, 146, 148, 154, 156, 159, 160, 162, 164, 170, 170, 172, 175, 180, 185, 186, 195, 203, 204, 210, 213, 213, 217, 218, 219, 233, 243, 250, 259, 270, 279, 281], "ζ = 1/4*": [16, 23, 29, 33, 52, 63, 65, 78, 83, 86, 87, 91, 97, 98, 100, 106, 107, 107, 109, 112, 114, 116, 118, 123, 123, 126, 128, 131, 131, 144, 146, 154, 155, 157, 159, 162, 164, 167, 170, 173, 177, 179, 186, 186, 192, 198, 203, 209, 214, 215, 217, 219, 221, 234, 245, 251, 262, 271, 277, 279], "ζ = 1/2": [30, 30, 42, 42, 51, 51, 70, 70, 83, 83, 85, 85, 102, 102, 102, 102, 106, 106, 111, 111, 116, 116, 124, 124, 126, 126, 137, 137, 139, 139, 139, 139, 157, 157, 160, 160, 164, 164, 172, 172, 178, 178, 187, 187, 189, 189, 204, 204, 216, 216, 218, 218, 231, 231, 248, 248, 270, 270, 275, 275]}, "(0, 0, ζ)": {"ζ = 0": [0, 0, 0, 14, 55, 69, 77, 79, 81, 82, 83, 89, 94, 99, 103, 104, 106, 109, 110, 111, 112, 112, 117, 120, 122, 125, 127, 129, 143, 146, 146, 148, 154, 156, 159, 160, 162, 170, 170, 174, 175, 180, 185, 194, 195, 203, 204, 206, 210, 213, 213, 217, 219, 224, 250, 254, 259, 270, 270, 298], "ζ = 1/4*": [21, 32, 35, 48, 52, 57, 74, 75, 80, 82, 88, 89, 90, 94, 98, 103, 105, 107, 110, 111, 113, 119, 119, 124, 125, 128, 129, 142, 143, 146, 148, 151, 155, 155, 157, 160, 160, 166, 166, 169, 176, 178, 187, 188, 194, 197, 198, 201, 205, 206, 221, 225, 226, 229, 252, 260, 261, 264, 273, 292], "ζ = 1/2": [33, 33, 56, 56, 60, 60, 62, 62, 85, 85, 89, 89, 90, 90, 101, 101, 107, 107, 111, 111, 111, 111, 130, 130, 132, 132, 135, 135, 144, 144, 151, 151, 153, 153, 161, 161, 161, 161, 166, 166, 173, 173, 183, 183, 191, 191, 197, 197, 205, 205, 227, 227, 235, 235, 253, 253, 265, 265, 282, 282]}}, "density_of_states": {"bin_width_cm-1": 20, "percent_of_modes": [0, 3, 4, 8, 9, 12, 10, 12, 9, 11, 5, 6, 3, 5, 2]}, "mean_frequency_cm-1": 148, "mean_frequency_by_element_cm-1": {"Y": 123, "Sc": 205, "Se": 138}, "debye_temperature_of_the_mean_frequency_K": 284, "widest_gap_cm-1": 0, "zero_point_energy_meV_per_atom": 27.6, "vibrational_free_energy_meV_per_atom": {"50 K": 27, "100 K": 22, "200 K": 0, "298 K": -32, "600 K": -177, "1000 K": -427}, "vibrational_entropy_J_per_K_mol_atoms": {"50 K": 4.5, "100 K": 13.4, "200 K": 27.4, "298 K": 36.7, "600 K": 53.6, "1000 K": 66.3}, "isochoric_heat_capacity_J_per_K_mol_atoms": {"50 K": 8.5, "100 K": 17.1, "200 K": 22.4, "298 K": 23.7, "600 K": 24.6, "1000 K": 24.8}, "isochoric_specific_heat_at_298_K_J_per_g_K": 0.32, "mean_on_site_force_constant_N_per_m": {"Y": 95, "Sc": 123, "Se": 102}, "rms_displacement_along_one_axis_at_298_K_Å": {"Y": 0.112, "Sc": 0.094, "Se": 0.102}, "rms_displacement_along_one_axis_at_0_K_Å": {"Y": 0.045, "Sc": 0.047, "Se": 0.044}, "rms_displacement_by_axis_at_298_K_Å": {"Y": {"a": 0.086, "b": 0.137, "c": 0.107}, "Sc": {"a": 0.088, "b": 0.095, "c": 0.099}, "Se": {"a": 0.092, "b": 0.111, "c": 0.102}}}, "structure": {"cell": {"a": 7.321, "b": 9.966, "c": 6.662}, "sites": [["Y", "4c", 0.1065, 0.25, 0.4559], ["Sc", "4a", 0, 0, 0], ["Se", "4c", 0.4541, 0.25, 0.6476], ["Se", "8d", 0.1824, 0.5712, 0.6731]], "relaxed_in": "r²SCAN", "starting_structure": "a calculated one from the Alexandria database"}, "ground_state": {"method": "r²SCAN", "program": "dft", "energy_above_hull_meV_per_atom": 22, "magnetic_order": "none"}, "notes_on_the_results": {"notes": ["The zone's boundary is listed only where a wave doubles the cell. The softest mode there has 63% of its kinetic energy on Se, 27% on Y and 11% on Sc, and moves the atoms mostly along c.", "The spectrum has no gap wider than 6 cm⁻¹."]}, "run_times": {"this_property": ["r²SCAN single point (20 atoms, 64 k-points): 55 s on 4 vCPUs (Intel Xeon).", "r²SCAN single point, 80 runs: from 16 s (20 atoms, 64 k-points) to 3.4 min (40 atoms, 32 k-points) on 16 vCPUs, summing to 61 min.", "r²SCAN DFPT permittivity and Born charges with their ground state (20 atoms, 36 k-points, further k-points of its own for the field's response): 49 s on 16 vCPUs (AMD EPYC).", "phonopy, phonon spectrum and thermal properties from given force constants (20 atoms): 4 s on 4 vCPUs (AMD EPYC).", "phonopy, phonon density of states from given force constants (20 atoms): 3 s on 4 vCPUs (AMD EPYC).", "phonopy, phonon dispersion from given force constants (20 atoms): 2 s on 4 vCPUs (AMD EPYC).", "Together these used 16 vCPU-hours."]}}